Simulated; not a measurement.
{"formula": "CaRh3Cu2", "space_group": "P6/mmm", "property": "magnetic ordering temperature, exchange couplings and magnons", "method": {"name": "r²SCAN linear response, with a classical Monte Carlo", "program": "The DFT code and UppASD 6.0.2"}, "notes": ["The spins are turned slightly, with all the electrons free to relax, and the energy is mapped on E = −Σ J e·e over pairs of unit vectors, so a positive J favours parallel spins.", "The Curie–Weiss temperature is much rougher than an ordering temperature, and can have the wrong sign where couplings compete.", "A coupling's neighbours are the number of such pairs that an atom of its first site has, on average.", "The remaining notes are on the crystal's structure and ground state.", "r²SCAN can give a metal moments that are too large, or that the real one lacks, and can choose the wrong order."], "caution": "Some of these results are doubtful; see the notes after them.", "values": {"neel_temperature_K": 279, "mean_field_temperature_K": 361, "curie_weiss_temperature_K": 252, "model_keeps_the_order": true, "magnon_bandwidth_meV": 558, "fastest_magnon_speed_km_per_s": 60, "mean_spins_with_what_they_induce_μB": {"Rh": 0.48}, "chief_couplings": [{"pair": "Rh–Rh", "distance_Å": 2.61, "neighbours": 4, "spins": "parallel", "J_meV": 17.0}, {"pair": "Rh–Rh", "distance_Å": 4.09, "neighbours": 2, "spins": "opposed", "J_meV": 0.8}, {"pair": "Rh–Rh", "distance_Å": 4.85, "neighbours": 8, "spins": "opposed", "J_meV": -0.39}, {"pair": "Rh–Rh", "distance_Å": 5.22, "neighbours": 2, "spins": "parallel", "J_meV": 0.7}, {"pair": "Rh–Rh", "distance_Å": 5.22, "neighbours": 4, "spins": "parallel", "J_meV": 0.3}, {"pair": "Rh–Rh", "distance_Å": 6.09, "neighbours": 8, "spins": "opposed", "J_meV": -0.7}, {"pair": "Rh–Rh", "distance_Å": 6.63, "neighbours": 4, "spins": "opposed", "J_meV": -0.6}, {"pair": "Rh–Rh", "distance_Å": 6.63, "neighbours": 8, "spins": "opposed", "J_meV": -0.2}, {"pair": "Rh–Rh", "distance_Å": 10.43, "neighbours": 4, "spins": "parallel", "J_meV": 1.2}, {"pair": "Rh–Rh", "distance_Å": 10.43, "neighbours": 2, "spins": "parallel", "J_meV": 0.1}]}, "structure": {"cell": {"a": 5.216, "c": 4.089}, "sites": [["Ca", "1a", 0, 0, 0], ["Rh", "3g", 0.5, 0, 0.5], ["Cu", "2c", "1/3", "2/3", 0]], "relaxed_in": "r²SCAN", "starting_structure": "a calculated one from the Alexandria database"}, "ground_state": {"method": "r²SCAN", "program": "dft", "energy_above_hull_meV_per_atom": 85, "magnetic_order": "antiferromagnetic"}, "notes_on_the_results": {"notes": ["In this calculation it is a metal.", "All of one atom's couplings add up to: Rh +93.3 meV. In such a sum each counts as positive where it favours this order. The model fades them out between 12 and 24 Å, and each sum is of the faded ones, though the chief couplings are given whole. In the model, parallel spins lie 14 meV per spin above this order, with the structure held.", "In the model this order is stable against every small turn, so no spiral, canting or other order lies lower.", "Moments this small change their size as they turn, which the model leaves out, so the temperatures may be wrong by a factor of two or more.", "The magnons are from linear spin-wave theory without anisotropy. The higher magnons would be broadened by the electrons' spin flips. The model holds these small moments at a fixed size, so its magnons may be far off.", "The response is on a k-mesh of 600 points, with a smearing of 0.1 eV.", "A metal's distant couplings converge slowly. In our test on 142 metals of up to 16 atoms, by the force theorem, a k-mesh 1.5 times as fine, with the couplings faded out by 36 Å, changed the mean-field temperature by a median 1%. It changed those stiffnesses and magnon speeds that we would give as values by a median 3%, and one in ten by over 14%, and it reversed the order's stability against small turns in 9 of the metals.", "The remaining notes are on the crystal's structure and ground state.", "The ground state leaves out spin–orbit coupling, which is strong on Rh, and can change or remove the moments, and with them the order and any gap."]}, "run_times": {"this_property": ["r²SCAN single point (12 atoms, 100 k-points, spin-polarised, light settings): 8 s on 4 vCPUs (AMD EPYC).", "r²SCAN single point with exchange couplings (12 atoms, 600 k-points, spin-polarised): 5.3 min on 16 vCPUs (Intel Xeon).", "UppASD, classical Heisenberg Monte Carlo temperature scan with the model's ground state and spin waves (6 spins and 5,346 couplings per cell, supercells of some thousands of spins): 8.2 min on 4 vCPUs (AMD EPYC).", "Together these used 2.0 vCPU-hours."]}}